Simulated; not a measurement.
{"formula": "La2RhAl4Ge2", "space_group": "I4/mmm", "property": "surface energy and work function", "of": {"face": "(0 0 1)", "termination": "La, with Ge at 0.62 Å beneath it as cut"}, "method": {"name": "r²SCAN on a slab", "program": "dft", "known_error": "In our r²SCAN tests on four faces of Fe and Ni, work functions were 0.25 to 1.0 eV too low, and Fe's mean surface energy matched measurement; other magnets' are untested."}, "notes": ["The slab was started in the crystal's magnetic order, and no other was tried at the face.", "The surface stress is rough: in our test on one face of a metal, it went from 0.8 to 1.9 N/m with the mesh and the thickness.", "The cut breaks 10.9 La–Ge (3.31 Å) bonds per nm², for the two new faces together.", "The slab is bare and stoichiometric. A learned potential (PET-OMat) chose its cut and starting positions, from which r²SCAN relaxed it. A reconstruction may have been missed, and no other thickness was tried."], "caution": "The crystal's structure or ground state is in some doubt; see the notes after the results.", "structure": {"cell": {"a": 4.293, "c": 20.346}, "sites": [["La", "4e", 0, 0, 0.1838], ["Rh", "2a", 0, 0, 0], ["Al", "8g", 0, 0.5, 0.065], ["Ge", "4e", 0, 0, 0.3466]], "relaxed_in": "r²SCAN", "starting_structure": "a guess, made by putting other elements into another crystal's structure, and relaxing or resizing it with learned potentials", "slab": {"atoms": 18, "thickness_A": 20.3, "surface_cell": {"a": 4.29, "b": 4.29, "gamma": 90.0}}}, "values": {"surface_energy_J_per_m2": 0.61, "work_function_eV": 2.16, "tensile_surface_stress_averaged_over_directions_N_per_m": 0.0, "outer_atoms_move_out_from_slab_middle_A": {"La": -0.14}}, "ground_state": {"method": "r²SCAN", "program": "dft", "energy_above_hull_meV_per_atom": 3, "magnetic_order": "ferromagnetic", "kind_of_order_is_decided_in_this_method": false}, "notes_on_the_results": {"notes": ["The remaining notes are on the crystal's structure and ground state.", "The magnetic order is undecided, since a rougher run with opposed spins, which are slight within the atomic spheres, ended near or below parallel spins and wasn't followed up. DFT often gives a metal weak moments that the real one lacks, so this one's may not be real."]}, "run_times": {"this_property": ["The learned potential PET-OMat, first guess at the structure, which DFT may not use (9 atoms): 8 s on 4 vCPUs (AMD EPYC).", "The learned potential PET-OMat, screening and relaxations of candidate slabs, 3 runs (at most 96 atoms): from 42 s (1 face) to 2.8 min (13 faces) on 16 vCPUs (AMD EPYC), summing to 4.5 min.", "r²SCAN relaxation in a fixed cell, 3 runs (spin-polarised, cell with vacuum): from 48 s (18 atoms, 81 k-points, 7 steps) to 5.3 min (27 atoms, 36 k-points, 6 steps) on 16 vCPUs (Intel Xeon), summing to 9.8 min.", "r²SCAN single point, 6 runs (spin-polarised): from 53 s (18 atoms, 169 k-points, cell with vacuum) to 4.7 min (27 atoms, 78 k-points, cell with vacuum) on 16 vCPUs, summing to 12 min.", "Together these used 7.1 vCPU-hours.", "These runs were for 3 cuts of its faces together."]}}